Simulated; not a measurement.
{"property": "core-level binding energies and their shifts (XPS)", "surface": "bare α-Al₂O₃(0001)", "species": "InCl3 (indium trichloride), adsorbed whole. 3 of its Cl are each bonded to 1 Al of the surface; its In is bonded to 3 O of the surface.", "structure_from": "r²SCAN+rVV10 in our DFT code relaxed it, after a search with a learned potential. It's the lowest structure found in which the adsorbate stays whole, and its reactions, which may lead lower, weren't searched for. In that functional it lies at -5.04 eV from the clean slab and the free adsorbate.", "series": ["Core levels after adsorption of the compounds MCl3 on bare α-Al₂O₃(0001), changing the central atom M", "Core levels after adsorption of InCl3 on bare oxides, changing the oxide", "Core levels after adsorption of InCl3 on α-Al₂O₃(0001), changing how the surface is ended"], "slab": "The slab was cut from the bulk crystal, with 4 Al–O₃–Al layers, of which the lowest is held. Its back is bare and relaxed. Here its cell has 56 Al, 84 O, In and 3 Cl in all, on 1.37 nm², which makes 0.73 of the added species per nm².", "definition": "A binding energy is the energy that takes one electron out of that atom's core shell, with the other electrons relaxed and the nuclei held, as in the main line of an X-ray photoelectron spectrum (XPS). It counts from the clean face's vacuum level, with the substrate's own lines held where they are on the clean face, as spectra are aligned in practice. A measured spectrum counts from the sample's Fermi level, and so lies several eV lower, so it's the distances between the lines here, the substrate's included, that compare with one. A shift is this line less the other, so that a positive one is a higher binding energy. Its initial-state part is the change in the depth of the shell's Kohn–Sham level without a hole, and its final-state part is the rest, which is negative where the hole is better screened. Satellites, multiplets and vibrations are left out.", "method": "Plane-wave PAW DFT in VASP 6.6.1, in r²SCAN, HSE06 and PBEsol, all on that one structure, with a cutoff of 450 eV, real-space projectors, Gaussian smearing of 0.05 eV, the Γ point, and the Coulomb kernel cut off across the vacuum. The PAW files are Al_GW, O, In_d and Cl_GW. Each energy is the difference of two self-consistent total energies, with and without the hole (ΔSCF). The hole is spherical and has no spin, and the rest of the core is frozen. The runs have no spin. The electron leaves the slab. Our own classical correction turns the thin slab, with a hole in every cell, into a thick solid with one hole. It treats the hole as a charge in a layered dielectric (after Komsa and Pasquarello, Phys. Rev. Lett. 110, 095505, 2013), whose permittivity is the slab's own answer to a field in r²SCAN. With a hole the bands' fillings are held, with few or no empty bands, so VASP's warnings of too few bands and of their order are expected. The energy is minimised until a step gains under 3 meV, or for at most 16 steps (twice, if those still gain over 30), in PBEsol from the ground state's orbitals, and then in each other functional from the last one's. That aims at the state which grows out of the ground state, though where the hole pulls an empty level down, electrons can drift into it. Charges are Bader's, from critic2, and count the hole's own. They're only a rough guide to a shift, since a hole makes its atom's basin swell, and the border between two atoms of one element moves easily. So a species' gain of Bader electrons overstates what the hole draws from the slab, most of all where its atom is bonded to the surface. A bond here is a distance within about 0.4 Å of the sum of two covalent radii.", "scale": "The calculation gives only differences, so each functional is made to match one measured line of each element, which no shift depends on: In 3d5/2 at 443.9 eV from the Fermi level in indium (as given by the X-Ray Data Booklet), with HSE06 made to match r²SCAN on InMe3 gas instead; Cl 2p3/2 at 207.39 eV in HCl gas (as given by Beach, 1985); O 1s at 539.9 eV in H2O gas (as given by Ozaki et al., 2016); Al 2p3/2 at 72.7 eV from the Fermi level in aluminium (as given by Preobrajenski et al., 2021), with HSE06 made to match r²SCAN on AlCl3 gas instead. ", "known_errors": "Our lab check was on OH, water and small molecules on oxides, half of them on TiO₂. r²SCAN missed 14 measured shifts between two lines of one element in one sample by 0.30 eV on average, or 11% of their mean size (HSE06 by 0.31 eV and PBEsol by 0.29 eV), and by 1.1 at most, and had the right sign in 14 of the 14 of 0.2 eV or more. It missed 4 distances between lines of unlike elements by 0.34 eV on average, or 0.16% (HSE06 by 0.26 eV and PBEsol by 0.53 eV), and by 0.5 at most. That met our own marks. It had no case like this one, with such a species on this sort of substrate, so these values' errors may be larger. The scale of In and Al is set in a metallic crystal, and carries over to other materials less well. On such scales r²SCAN's binding energies of gases were off from measurements by -0.1 to +0.1 eV for Sn, -1.2 to -0.3 eV for Ti, -1.1 to -0.3 eV for Cr, +0.3 to +0.4 eV for Fe and +0.2 to +0.9 eV for Co (at most 0.3%), and no other element was tested. A distance between such a line and another element's has that error too, and shifts between like compounds should be surer. On the molecules by which we chose the PAW files, r²SCAN's shifts differed on average from those of all-electron PySCF, whose whole core relaxes, by 0.04 eV for In (2%; 3 molecules; 0.08 eV in the final-state part alone), 0.09 eV for Cl (3%; 7 molecules; 0.03 eV in the final-state part alone), 0.03 eV for O (2%; 8 molecules; 0.05 eV in the final-state part alone) and 0.15 eV for Al (6%; 6 molecules; 0.09 eV in the final-state part alone). In tests on a few insulators and semiconductors, a line moved by 0.03 eV on average and 0.16 at most with the holes twice as far apart, at the same coverage (21 holes, in PBEsol); by 0.03 eV on average and 0.10 at most with a thicker slab (9 holes, in PBEsol); by 0.01 eV on average and 0.08 at most with a finer k-mesh (15 holes, in PBEsol); by 0.03 eV on average and 0.13 at most with a cutoff of 600 eV and exact projectors (9 holes, in r²SCAN). Between our thin slabs of one compound, the distance of the substrate's own lines from each other varies by up to about 0.4 eV (0.7 in SrTiO₃). No shift of a surface species from a free molecule was checked against measurements, and such a one also has the error of the face's vacuum level. The lines are for this coverage, and include the field of the species in the other cells. In three PBEsol tests outside metals, a quarter of the coverage moved a line by 0.14 to 0.37 eV, or 14 to 27% of the species' change to the vacuum level. A line also depends on its structure: bonds 0.02 Å shorter moved one molecule's Hf 4f by 0.22 eV.", "substrate": {"about": "Its own lines are of a hole on one atom near the clean slab's middle, which is only 3 Å under its outermost atoms, moved by their initial-state shifts to the mean of that element's atoms there.", "binding_energy_eV": {"Al 2p3/2": {"r²SCAN": 78.69, "HSE06": 78.57, "PBEsol": 78.47}, "O 1s": {"r²SCAN": 535.34, "HSE06": 535.24, "PBEsol": 535.46}}, "electronic_permittivity_in_the_slab's_middle_in_r²SCAN": 3.2, "change_of_the_vacuum_level_from_the_clean_face's_in_r²SCAN_eV": 0.11}, "lines": [{"line": "In 3d5/2", "atom": "In1", "which_is": "In in InCl3, bonded to 3 Cl, and to 3 O of the surface", "atoms_like_it_with_itself": 1, "bond_lengths_ang": {"Cl": [2.51, 2.51, 2.51], "surface O": [2.18, 2.18, 2.18]}, "height_over_the_clean_face's_outermost_heavy_atom_ang": 1.5, "binding_energy_eV": {"r²SCAN": 451.24, "HSE06": 451.28, "PBEsol": 451.02}, "shifts": [{"from": "free InCl3's In bonded to 3 Cl", "eV": {"r²SCAN": -2.06, "HSE06": -2.06, "PBEsol": -2.13}, "initial-state_part_in_r²SCAN_eV": -0.9, "final-state_part_in_r²SCAN_eV": -1.16}], "in_r²SCAN": {"bader_charge_without_and_with_the_hole_e": [1.83, 2.2], "species'_gain_of_bader_electrons_with_the_hole": 0.31, "correction_for_the_hole's_images_already_included_eV": 2.36}}, {"line": "Cl 2p3/2", "atom": "Cl2", "which_is": "Cl in InCl3, bonded to In, and to Al of the surface", "atoms_like_it_with_itself": 3, "bond_lengths_ang": {"In": [2.51], "surface Al": [2.3]}, "height_over_the_clean_face's_outermost_heavy_atom_ang": 2.6, "binding_energy_eV": {"r²SCAN": 205.25, "HSE06": 205.25, "PBEsol": 205.2}, "shifts": [{"from": "free InCl3's Cl bonded to In", "eV": {"r²SCAN": -0.68, "HSE06": -0.68, "PBEsol": -0.75}, "initial-state_part_in_r²SCAN_eV": 0.2, "final-state_part_in_r²SCAN_eV": -0.88}], "in_r²SCAN": {"bader_charge_without_and_with_the_hole_e": [-0.69, 0.04], "species'_gain_of_bader_electrons_with_the_hole": 0.21, "correction_for_the_hole's_images_already_included_eV": 2.47}}, {"line": "O 1s", "atom": "O3", "which_is": "surface O bonded to 3 Al, and to In of the species", "atoms_like_it_with_itself": 3, "bond_lengths_ang": {"Al": [1.78, 1.86, 2.02], "species In": [2.18]}, "height_over_the_clean_face's_outermost_heavy_atom_ang": -0.1, "binding_energy_eV": {"r²SCAN": 536.16, "HSE06": 536.09, "PBEsol": 536.25}, "shifts": [{"from": "the substrate's own line", "eV": {"r²SCAN": 0.82, "HSE06": 0.86, "PBEsol": 0.79}, "initial-state_part_in_r²SCAN_eV": 0.83, "final-state_part_in_r²SCAN_eV": -0.01}], "in_r²SCAN": {"bader_charge_without_and_with_the_hole_e": [-1.59, -0.94], "correction_for_the_hole's_images_already_included_eV": 2.23}}, {"line": "Al 2p3/2", "atom": "Al4", "which_is": "surface Al bonded to 3 O, and to Cl of the species", "atoms_like_it_with_itself": 3, "bond_lengths_ang": {"O": [1.69, 1.71, 1.78], "species Cl": [2.3]}, "height_over_the_clean_face's_outermost_heavy_atom_ang": 0.3, "binding_energy_eV": {"r²SCAN": 79.08, "HSE06": 79.02, "PBEsol": 78.92}, "shifts": [{"from": "the substrate's own line", "eV": {"r²SCAN": 0.39, "HSE06": 0.45, "PBEsol": 0.45}, "initial-state_part_in_r²SCAN_eV": 0.12, "final-state_part_in_r²SCAN_eV": 0.27}], "in_r²SCAN": {"bader_charge_without_and_with_the_hole_e": [2.46, 2.88], "correction_for_the_hole's_images_already_included_eV": 2.26}}], "agreement_of_the_functionals": {"shifts_whose_sign_they_agree_on": 4, "shifts_whose_sign_they_disagree_on": 0, "their_mean_span": "0.07 eV, or 7% of the shifts' mean size"}, "clean_face's_top_atoms'_binding_energies_in_r²SCAN_eV": ["Al bonded to 3 O, 0.0 Å deep: 79.04", "O bonded to 3 Al, 0.1 Å deep: 535.48", "Al bonded to 6 O, 1.0 Å deep: 78.19", "Al bonded to 6 O, 1.3 Å deep: 78.65"], "structure": {"about": "In Å, with z along the outward normal. The atoms with lines are numbered, and the rest of the species and the slab's nearest atoms follow.", "cell_ang": [[12.576, 0.0, 0.0], [-6.288, 10.891, 0.0], [0.0, 0.0, 20.0]], "atoms": ["In1 0.00 0.00 0.00", "Cl2 -1.57 1.63 1.09", "O3 -1.12 -0.96 -1.60", "Al4 -0.91 -2.67 -1.14", "Cl 2.20 0.54 1.09", "Cl -0.63 -2.17 1.09", "O -2.19 -3.67 -1.63", "O 0.64 -3.15 -1.67", "Al -2.69 -0.51 -2.51", "Al 0.00 0.00 -2.98", "O -0.27 1.45 -1.60", "O 1.40 -0.49 -1.60", "Al 2.77 0.55 -1.14", "Al -1.86 2.12 -1.14", "O -1.58 0.44 -3.80", "O -2.40 -1.96 -3.76", "O 0.41 -1.58 -3.80", "O -3.79 -1.62 -1.61", "O -3.05 1.02 -1.67", "Al -1.80 -5.19 -2.49", "O -0.28 -5.60 -1.62", "O -0.69 -4.23 -3.79", "Al 1.79 -2.07 -2.51", "Al 0.88 -4.65 -2.78", "Al -3.58 -3.11 -2.76", "O 2.41 2.13 -1.67", "Al -0.90 -2.61 -4.65", "O 4.27 -0.06 -1.63", "O -2.08 3.73 -1.63"]}, "run_times": ["the ground state of a slab in VASP, in PBEsol and then r²SCAN and then HSE06, with its answer to a field (144 atoms): 1,463 s on 16 vCPUs (AMD EPYC).", "a core hole of a slab in VASP, in PBEsol and then r²SCAN and then HSE06, 4 runs (144 atoms): 652 to 1,498 s each on 16 vCPUs (AMD EPYC, Intel Xeon)."]}